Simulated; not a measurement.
{"formula": "NaCa2PuO6", "space_group": "P2_1/c", "property": "Bader charges", "method": {"name": "r²SCAN+U (U = 1 eV on Pu), with Bader's analysis of the density", "program": "our DFT code", "known_error": "In our tests on over 100 crystals, our DFT code's and VASP's mean charges of an element differed by 0.01 e in the median, and by about 0.3 e at most, in perchlorates, where our DFT code's match a calculation with all the electrons."}, "notes": ["A Bader charge is not an oxidation state: in a salt it's usually smaller, and in an alloy it also counts how the atoms share the space.", "Our own script averages the atoms' charges, and gives any maximum of the density on a bond between two like atoms of a non-metal or metalloid to those atoms.", "The values leave out spin–orbit coupling.", "The remaining notes are on the crystal's structure and ground state.", "With spin–orbit coupling a gap in r²SCAN+U is usually too narrow, so it needn't be nearer the real one than the gap without.", "r²SCAN+U can choose the wrong magnetic order, or give one to a crystal that really has none."], "caution": "The crystal's structure or ground state is in some doubt; see the notes after the results.", "values": {"mean_charges_e": {"Na": 0.88, "Ca": 1.61, "Pu": 2.71, "O": -1.14}, "mean_basin_volumes_Å3": {"Na": 7.9, "Ca": 12.2, "Pu": 12.8, "O": 15.2}}, "structure": {"cell": {"a": 5.632, "b": 5.889, "c": 9.784, "beta": 123.06}, "sites": [["Na", "2a", 0, 0, 0], ["Ca", "4e", 0.2127, 0.059, 0.7371], ["Pu", "2d", 0.5, 0, 0.5], ["O", "4e", 0.1656, 0.1801, 0.4508], ["O", "4e", 0.2385, 0.7288, 0.4101], ["O", "4e", 0.4134, 0.075, 0.2783]], "relaxed_in": "r²SCAN+U (U = 1 eV on Pu)", "starting_structure": "a calculated one from the Alexandria database"}, "ground_state": {"method": "r²SCAN+U", "program": "our DFT code", "energy_above_hull_meV_per_atom": 0, "magnetic_order": "ferromagnetic", "kind_of_order_is_decided_in_this_method": false}, "notes_on_the_results": {"notes": ["The remaining notes are on the crystal's structure and ground state.", "The ground state's moments on plutonium are the spins alone, without the orbital moments that spin–orbit coupling brings. The real moments on plutonium, and their order, may be quite different, or they may vanish.", "The magnetic order is undecided, since the lowest states are too close to rank with confidence.", "The gap depends on the order: in r²SCAN+U and on the same k-points, another state, with opposed spins and no net moment, has a gap that is 0.08 eV wider."]}, "run_times": {"this_property": ["Our DFT code, r²SCAN+U single point with Bader charges (20 atoms, 160 k-points, spin-polarised): 70 s on 16 vCPUs (Intel Xeon)."]}}